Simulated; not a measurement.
{"formula": "Bi25GaO39", "space_group": "P1", "property": "elastic stiffness", "method": {"name": "r²SCAN, from the stresses under strains of about 1% with the atoms relaxed, at 0 K", "program": "dft", "known_error": "In our tests of r²SCAN on semiconductors and insulators without moments, the bulk modulus was typically 6% from the measured one (167 crystals), and the shear modulus 4%, mostly too high (57)."}, "notes": ["The constants are the independent ones, in Voigt's notation, with x along a and y in the plane of a and b.", "The first three moduli are a polycrystal's, as Hill's means of Reuss's and Voigt's bounds, and they give the sound speeds and the Debye temperature. The hydrostatic bulk modulus is a single crystal's, in the limit of zero pressure. The minimum conductivity is Cahill's estimate of what vibrations alone would carry in the same solid fully disordered, at high temperature, and isn't the crystal's.", "An elastically stable crystal can still have unstable vibrations.", "The values leave out spin–orbit coupling.", "The remaining notes are on the crystal's structure and ground state.", "With spin–orbit coupling a gap in r²SCAN is usually too narrow, so it needn't be nearer the real one than the gap without."], "caution": "The crystal's structure or ground state is in some doubt; see the notes after the results.", "structure": {"cell": {"a": 8.879, "b": 8.917, "c": 14.404, "alpha": 90.49, "beta": 90.35, "gamma": 109.78}, "sites": [["Bi", "1a", 0, 0, 0], ["Bi", "1a", -0.0093, 0.3274, 0.5182], ["Bi", "1a", 0.0312, 0.6745, 0.6737], ["Bi", "1a", 0.094, 0.6238, 0.9245], ["Bi", "1a", 0.1637, 0.8296, 0.1884], ["Bi", "1a", 0.2048, 0.1954, 0.3286], ["Bi", "1a", 0.2458, 0.0747, 0.5759], ["Bi", "1a", 0.2575, 0.734, 0.435], ["Bi", "1a", 0.2844, 0.4213, 0.7579], ["Bi", "1a", 0.3459, 0.0473, 0.8391], ["Bi", "1a", 0.3502, 0.3806, 0.0089], ["Bi", "1a", 0.4443, 0.594, 0.237], ["Bi", "1a", 0.4908, 0.8289, 0.6709], ["Bi", "1a", 0.4948, 0.4823, 0.5016], ["Bi", "1a", 0.5032, 0.8379, 0.0175], ["Bi", "1a", 0.5411, 0.1866, 0.167], ["Bi", "1a", 0.593, 0.1214, 0.4161], ["Bi", "1a", 0.6543, 0.3284, 0.6891], ["Bi", "1a", 0.7102, 0.6765, 0.8521], ["Bi", "1a", 0.7547, 0.257, 0.9379], ["Bi", "1a", 0.7982, 0.9295, 0.247], ["Bi", "1a", 0.8206, 0.867, 0.5095], ["Bi", "1a", 0.8438, 0.5477, 0.3373], ["Bi", "1a", 0.9154, 0.0828, 0.7451], ["Bi", "1a", 0.9961, 0.3606, 0.1574], ["Ga", "1a", 0.7668, 0.6047, 0.0902], ["O", "1a", 0.0086, 0.1058, 0.2107], ["O", "1a", 0.0166, 0.6088, 0.4567], ["O", "1a", 0.09, 0.3192, 0.0326], ["O", "1a", 0.1558, 1.0021, 0.7067], ["O", "1a", 0.1846, 0.6669, 0.7815], ["O", "1a", 0.1971, 0.1494, 0.9042], ["O", "1a", 0.211, 0.6635, 0.2725], ["O", "1a", 0.2583, 0.7239, 0.5929], ["O", "1a", 0.2652, 0.8326, 0.9738], ["O", "1a", 0.274, 0.3154, 0.5927], ["O", "1a", 0.2945, 0.357, 0.2209], ["O", "1a", 0.3094, 0.035, 0.2794], ["O", "1a", 0.3195, 0.5284, 0.4202], ["O", "1a", 0.3334, 0.5278, 0.9015], ["O", "1a", 0.3853, 0.6059, 0.0924], ["O", "1a", 0.4484, 0.2858, 0.4044], ["O", "1a", 0.4572, 0.2952, 0.7886], ["O", "1a", 0.4773, 0.9274, 0.148], ["O", "1a", 0.4813, 0.0995, 0.604], ["O", "1a", 0.4893, 0.5909, 0.7082], ["O", "1a", 0.52, 0.1123, 0.9623], ["O", "1a", 0.5749, 0.8025, 0.537], ["O", "1a", 0.652, 0.5077, 0.1947], ["O", "1a", 0.6656, 0.5053, 0.9823], ["O", "1a", 0.6897, 0.6434, 0.404], ["O", "1a", 0.688, 0.1842, 0.2799], ["O", "1a", 0.7022, 0.1613, 0.7723], ["O", "1a", 0.7578, 0.3299, 0.4711], ["O", "1a", 0.7689, 0.2241, 0.0926], ["O", "1a", 0.7829, 0.819, 0.0941], ["O", "1a", 0.7695, 0.8501, 0.7222], ["O", "1a", 0.8127, 0.5292, 0.7844], ["O", "1a", 0.8247, 0.0418, 0.919], ["O", "1a", 0.8202, 0.0214, 0.4028], ["O", "1a", 0.8837, 0.0989, 0.5922], ["O", "1a", 0.9582, 0.7959, 0.2854], ["O", "1a", 0.9575, 0.7942, 0.9038], ["O", "1a", 0.9662, 0.4203, 0.6475], ["O", "1a", 0.972, 0.5912, 0.0987]], "relaxed_in": "r²SCAN", "starting_structure": "a calculated one from the Materials Project"}, "values": {"bulk_modulus_GPa": 48.8, "shear_modulus_GPa": 31.0, "young_modulus_GPa": 76.7, "poisson_ratio": 0.24, "elastically_stable": true, "elastic_constants_GPa": {"C11": 80.3, "C12": 27.6, "C13": 39.7, "C22": 84.5, "C23": 26.2, "C33": 92.0, "C44": 31.3, "C55": 38.8, "C66": 38.8, "C14": 2.2, "C15": 1.2, "C16": 0.2, "C24": 1.4, "C25": 1.5, "C26": 13.6, "C34": 4.6, "C35": 0.2, "C36": -6.1, "C45": -10.4, "C46": 0.1, "C56": -1.1}, "density_g_per_cm3": 9.16, "hydrostatic_bulk_modulus_GPa": 48.3, "bulk_modulus_bounds_GPa": [48.3, 49.3], "shear_modulus_bounds_GPa": [29.3, 32.7], "universal_anisotropy_index": 0.6, "bulk_over_shear_modulus": 1.58, "young_moduli_along_x_y_z_GPa": [59.7, 67.2, 67.9], "linear_compressibilities_along_x_y_z_per_TPa": [6.99, 8.25, 5.47], "longitudinal_sound_speed_km_per_s": 3.14, "transverse_sound_speed_km_per_s": 1.84, "mean_sound_speed_km_per_s": 2.04, "debye_temperature_K": 238, "minimum_lattice_thermal_conductivity_W_per_m_K": 0.58}, "ground_state": {"method": "r²SCAN", "program": "dft", "energy_above_hull_meV_per_atom": 3, "magnetic_order": "none"}, "notes_on_the_results": {"notes": ["The remaining notes are on the crystal's structure and ground state.", "The ground state's band edges weren't searched for again with spin–orbit coupling, so its gap with that may be too wide.", "Without spin–orbit coupling, a wide gap in r²SCAN of an oxide of Bi is typically within about 10% of the measured edge of absorption."]}, "run_times": {"this_property": ["r²SCAN relaxation in a fixed cell for the elastic constants, 12 runs (65 atoms, 18 k-points): from 2.2 min (3 steps) to 6.5 min (8 steps) on 16 vCPUs (AMD EPYC), summing to 51 min.", "r²SCAN relaxation in a fixed cell for the elastic constants (65 atoms, 18 k-points, 7 steps): 10 s on one H100 GPU.", "Together these used 14 vCPU-hours and 10 s of an H100."]}}